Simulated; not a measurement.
{"formula": "In6I3BrCl2", "space_group": "C2/m", "property": "electric field gradients and quadrupole couplings", "method": {"name": "r²SCAN+rVV10", "program": "dft", "known_error": "In our tests on 74 crystals, 83 quadrupole couplings of various elements lay typically 10% from the measured ones, and within 25% four times in five, though small ones can be far off."}, "notes": ["The gradients are for atoms at rest. Vzz is the tensor's principal value of largest size. A coupling is the size of eQVzz/h, for the isotope's tabulated quadrupole moment Q (Stone, IAEA, INDC(NDS)-0833, 2021). A site's number counts its element's sites in the structure's order.", "Spin–orbit coupling is left out, which can move the gradients at and beside In and I. In our tests it moved some heavy elements' by next to nothing, and Bi's in Bi₂Se₃ by over half."], "caution": "Some of these results are doubtful; see the notes after them.", "values": {"sites": {"In1": {"Vzz_1e21_V_per_m2": 5.41, "asymmetry": 0.87, "isotope": "115In", "quadrupole_coupling_size_MHz": 101, "highest_NQR_line_MHz": 15.8}, "In2": {"Vzz_1e21_V_per_m2": 4.42, "asymmetry": 0.3, "isotope": "115In", "quadrupole_coupling_size_MHz": 82.4, "highest_NQR_line_MHz": 13.6}, "In3": {"Vzz_1e21_V_per_m2": -1.92, "asymmetry": 0.03, "isotope": "115In", "quadrupole_coupling_size_MHz": 35.9, "highest_NQR_line_MHz": 5.98}, "I1": {"Vzz_1e21_V_per_m2": -24.4, "asymmetry": 0.29, "isotope": "127I", "quadrupole_coupling_size_MHz": 406, "highest_NQR_line_MHz": 120}, "I2": {"Vzz_1e21_V_per_m2": -8.53, "asymmetry": 0.22, "isotope": "127I", "quadrupole_coupling_size_MHz": 142, "highest_NQR_line_MHz": 42.2}, "Br": {"Vzz_1e21_V_per_m2": 15.0, "asymmetry": 0.16, "isotope": "79Br", "quadrupole_coupling_size_MHz": 112, "highest_NQR_line_MHz": 56.3}, "Cl": {"Vzz_1e21_V_per_m2": -2.73, "asymmetry": 0.85, "Vzz_axis": "at 85° to its shortest bond (to In)", "isotope": "35Cl", "quadrupole_coupling_size_MHz": 5.4, "highest_NQR_line_MHz": 3.01}}}, "structure": {"cell": {"a": 19.323, "b": 4.477, "c": 9.856, "beta": 106.46}, "sites": [["In", "4i", 0.1597, 0, 0.6235], ["In", "4i", 0.2282, 0, 0.1782], ["In", "4i", 0.4713, 0, 0.226], ["I", "2a", 0, 0, 0], ["I", "4i", 0.347, 0, 0.6076], ["Br", "2c", 0, 0, 0.5], ["Cl", "4i", 0.3241, 0, -0.0003]], "relaxed_in": "r²SCAN+rVV10", "starting_structure": "a calculated one from the Alexandria database"}, "ground_state": {"method": "r²SCAN+rVV10", "program": "dft", "energy_above_hull_meV_per_atom": 51, "magnetic_order": "none"}, "notes_on_the_results": {"notes": ["By Löwdin's projections, Cl's p orbital along the axis of Vzz holds 1.83 electrons, and the two across it 1.78 each on average. These counts move charge from anions to cations, so they compare only between sites with like neighbours, and to about 0.03 electron. In our tests an imbalance of under 0.2 electron followed the gradient poorly.", "Where the asymmetry is near 1, Vzz's sign and axis say little.", "The remaining notes are on the crystal's structure and ground state.", "The crystal's relaxation moved far from the starting structure.", "At its size, the gap in r²SCAN+rVV10 is typically 20 to 40% too narrow, by our tests, and can be under half the real one."]}, "run_times": {"this_property": ["r²SCAN+rVV10 single point with electric field gradients (12 atoms, 96 k-points): 15 s on 16 vCPUs (Intel Xeon).", "r²SCAN+rVV10 single point (12 atoms, 96 k-points): 21 s on 16 vCPUs (Intel Xeon).", "Together these used 9.6 vCPU-minutes."]}}